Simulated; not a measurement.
{"formula": "Cu2Mn(PO4)2", "space_group": "P1", "property": "band gap and magnetic moments under pressure", "method": {"name": "r²SCAN+U (U = 1.7 eV on Mn), from cells of slightly less and more volume with the shape and atoms relaxed, at 0 K", "program": "dft", "known_error": "In our tests of r²SCAN on nine mostly stiff crystals without moments, the gap's dE/d ln V was on average 1.0 eV from the measured one and its dE/dP 7 meV per GPa, though a soft crystal's error per GPa can be many times that, and those tests say nothing of a magnet's slopes."}, "notes": ["The remaining notes are on the crystal's structure and ground state.", "r²SCAN binds monovalent Cu in oxides too weakly against divalent Cu and the metal, by about 0.1 eV for each Cu atom in our test against measurement. So it makes Cu₂O unstable against CuO and Cu, though the real one is stable.", "r²SCAN+U can choose the wrong magnetic order, or give one to a crystal that really has none."], "caution": "Some of these results are doubtful; see the notes after them.", "structure": {"cell": {"a": 4.819, "b": 5.415, "c": 6.353, "alpha": 73.41, "beta": 86.9, "gamma": 68.97}, "sites": [["Cu", "1a", 0, 0, 0], ["Cu", "1a", 0.2627, 0.2326, 0.3155], ["Mn", "1a", 0.558, 0.4954, 0.6259], ["P", "1a", 0.6332, 0.5569, 0.0986], ["P", "1a", 0.906, 0.8867, 0.5352], ["O", "1a", 0.0396, 1.0012, 0.314], ["O", "1a", 0.0947, 0.5886, 0.6459], ["O", "1a", 0.4245, 0.8414, 0.9714], ["O", "1a", 0.5009, 0.4475, 0.3187], ["O", "1a", 0.59, 0.8971, 0.4824], ["O", "1a", 0.6617, 0.3508, 0.9629], ["O", "1a", 0.8924, 0.076, 0.6811], ["O", "1a", 0.9383, 0.565, 0.1483]], "relaxed_in": "r²SCAN+U (U = 1.7 eV on Mn)", "starting_structure": "a guess, made by putting other elements into another crystal's structure, and relaxing or resizing it with learned potentials"}, "values": {"gap_slope_with_pressure_meV_per_GPa": null, "gap_slope_with_log_volume_eV": null, "least_direct_gap_slope_with_log_volume_eV": 3.06, "log_moment_slope_with_log_volume": 0.1, "hydrostatic_bulk_modulus_GPa": 75.7}, "ground_state": {"method": "r²SCAN+U", "program": "dft", "energy_above_hull_meV_per_atom": 6, "band_gap_eV": 1.05, "magnetic_order": "antiferromagnetic"}, "notes_on_the_results": {"notes": ["With 2% less and more volume (steps of 0.02 in ln V), and the shape and atoms relaxed, in the same magnetic order, the pressure changes by +1.61 and −1.42 GPa, which is a bulk modulus of 75.7 GPa. Each 1% of volume changes a by 0.26%, b by 0.54% and c by 0.19%, and the angles too.", "The r²SCAN+U gap changes by −71 meV when squeezed and by +53 meV when stretched. Those make no single slope, as the bottom of the conduction bands moves to another k-point when stretched. The squeezed side alone gives a dE/d ln V of 3.55 eV and the stretched side 2.63, and neither counts as a result.", "The least direct gap changes by −62 meV when squeezed and by +61 meV when stretched, so its dE/d ln V is 3.06 eV and its dE/dP is −40.4 meV per GPa.", "The integral of the spin density's size, which is 0.52 μB per atom, changes by −0.19% when squeezed and by +0.20% when stretched, so d ln m/d ln V is 0.10.", "The remaining notes are on the crystal's structure and ground state.", "The crystal has moments on Cu, which has no U, and in our tests on such compounds the gap in r²SCAN+U was typically a third of HSE06's."]}, "run_times": {"this_property": ["r²SCAN+U relaxation in a fixed cell, 9 runs (26 atoms, 160 k-points, spin-polarised): from 64 s (2 steps) to 2.5 min (6 steps) on 16 vCPUs (AMD EPYC), summing to 17 min.", "r²SCAN+U single point with band energies, 3 runs (26 atoms, 160 k-points, spin-polarised): from 62 s (bands at 57 k-points) to 77 s (bands at 56 k-points) on 16 vCPUs (AMD EPYC), summing to 3.4 min.", "Together these used 5.5 vCPU-hours."]}}